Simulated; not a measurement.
{"formula": "PtAg4Au", "space_group": "P4/mmm", "property": "orbital make-up of the electronic states", "method": {"name": "r²SCAN, with Löwdin's projections of the states", "program": "our DFT code", "known_error": "In our tests on 61 crystals, our DFT code and VASP agreed within 0.05 eV on a centre and 1 point on a share nine times in ten, but another choice of orbitals often changes a share by 10 to 60% of itself, and typically moves a centre by 0.1 eV, or by 0.3 for an early metal's d and 0.7 for a metal's p."}, "notes": ["Our DFT code projects the states on free atoms' orbitals, made orthogonal by Löwdin's method, and our own script averages over energy, so counts and shares are approximate.", "A shell's centre is the mean energy of the middle 80% of its filled states, over all its element's atoms, and its marks are the means around their 10% and 90% points. Its count includes its share of the bonds, so a formally empty shell has one too.", "Energies are from the Fermi level, and states are counted down to −12 eV. A shell may have gaps between its marks, so its centre is a mean and needn't be a level. Weight in a distant band can pull a mark far out, and the centre too.", "Densities of states are of both spins, and are converged to about 5%, except beside narrow peaks and in dips. Those at the Fermi level are averaged over about 0.1 eV, so beside a steep edge they take in its tail.", "These states are calculated without spin–orbit coupling, which would split Au 5d and Pt 5d."], "caution": "Some of these results are doubtful; see the notes after them.", "values": {"filled_shells": {"Pt 5d": {"electrons_per_atom": 9.2, "centre_eV": -2.42, "lower_mark_eV": -5.2, "upper_mark_eV": -0.8}, "Ag 4d": {"electrons_per_atom": 9.9, "centre_eV": -4.61, "lower_mark_eV": -6.1, "upper_mark_eV": -3.0}, "Au 5d": {"electrons_per_atom": 9.8, "centre_eV": -4.38, "lower_mark_eV": -6.3, "upper_mark_eV": -2.7}}, "states_at_the_fermi_level_per_eV_per_atom": 0.32, "mean_states_per_eV_per_atom_in_ranges_from_the_fermi_level": {"−1.5 to 0 eV": 0.57, "−0.3 to 0 eV": 0.31, "0 to 0.3 eV": 0.3, "0 to 1.5 eV": 0.26}, "shares_at_the_fermi_level_percent": {"Pt 5d": 25, "Ag 4d": 11, "Au 5d": 4, "the rest": 60}, "states_at_the_fermi_level_per_eV_per_atom_of_its_element": {"Pt 5d": 0.48, "Ag 4d": 0.054, "Au 5d": 0.072}}, "structure": {"cell": {"a": 2.851, "c": 12.456}, "sites": [["Pt", "1a", 0, 0, 0], ["Ag", "2g", 0, 0, 0.3295], ["Ag", "2h", 0.5, 0.5, 0.1613], ["Au", "1d", 0.5, 0.5, 0.5]], "relaxed_in": "r²SCAN", "starting_structure": "a calculated one from the Alexandria database"}, "ground_state": {"method": "r²SCAN", "program": "our DFT code", "energy_above_hull_meV_per_atom": 34, "magnetic_order": "none"}, "notes_on_the_results": {"notes": ["Within 1.5 eV of the Fermi level the density of states, per eV and atom and averaged over about 0.1 eV, is highest (0.82) at −0.90 eV. Within 1.5 eV of the Fermi level it is lowest (0.23) at the upper end of that range.", "The rest of the states lies in shells that aren't named, such as most elements' outer s, or in no orbital, as between the atoms. At the Fermi level it is so large that the named shells are a poor description. Most metals' empty p shells aren't projected on, so their neighbours' counts and shares take in part of that weight."]}, "run_times": {"this_property": ["Our DFT code, r²SCAN single point with density of states (6 atoms, 432 k-points, 3,174-point k-mesh for the density of states): 48 s on 4 vCPUs (Intel Xeon)."]}}